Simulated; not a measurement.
{"formula": "BiSc(BO3)2", "space_group": "R-3", "property": "point defect", "of": {"defect": "O vacancy"}, "method": {"name": "DD-RSH-CAM supercell at one k-point, with the atoms held where r²SCAN left them after a search in PBEsol, and corrected for its size", "program": "VASP 6.6.1, with our DFT code for the band gap and the permittivities, and pydefect 0.10.1 for the correction", "known_error": "Seven anion vacancies' levels were 0.2 eV from measured ones on average."}, "notes": ["Charges from +2 to −4 were calculated, in a supercell of 80 atoms whose images lie 9.9 Å apart. There, at one mean-value k-point, away from Γ, VASP relaxed 15 defect structures with PBEsol, and then, with r²SCAN, the best at each charge that the defect held. A relaxation stops, often at its first step in the second functional, once it is predicted to gain under 4 meV more in the first or 8 meV in the second, and that gain is counted. One that runs out of steps may have up to 50 meV left. The size correction (after Kumagai and Oba) uses a static permittivity of 19 to 22 by axis.", "VASP then ran DD-RSH-CAM on seven of the defect's structures and on the perfect cell, with the atoms held. Those are the states that were stable in r²SCAN or might become so, and the hybrid hasn't tested any other charge. The valence-band top is the perfect cell's highest level, moved by r²SCAN's step from its k-point to the true top, and the gap of 6.4 eV is DD-RSH-CAM's by our DFT code. These values leave out spin–orbit coupling, which narrows the ground state's gap by 0.79 eV. DD-RSH-CAM's share of exact exchange falls from 100% at short range to 24% at long range, which is the inverse of the crystal's electronic permittivity, and is half way between at 0.3 Å.", "A charge more negative than −2 would be unusual for this defect, and isn't counted.", "Only the nearest neighbours are listed, so longer bonds may be left out.", "In our tests on nine oxides of Zn, Cd or main-group metals, DD-RSH-CAM's gap was always wider than the measured one, by 0.7 eV on average. So this gap may be too wide, and levels may lie nearer one edge or both than is given.", "The remaining notes are on the crystal's structure and ground state.", "With spin–orbit coupling a gap in r²SCAN is usually too narrow, so it needn't be nearer the real one than the gap without."], "caution": "Some of these results are doubtful; see the notes after them.", "structure": {"cell": {"a": 4.949, "c": 16.133}, "sites": [["Bi", "3a", 0, 0, 0], ["Sc", "3b", 0, 0, 0.5], ["B", "6c", 0, 0, 0.2438], ["O", "18f", 0.0341, 0.2937, 0.2448]], "relaxed_in": "r²SCAN", "starting_structure": "a calculated one, made by putting other elements into a structure from the Materials Project or the Crystallography Open Database and relaxing it with the learned potential PET-OMat"}, "values": {"host_band_gap_eV": 6.35, "stable_charges": [2, 0], "further_charges_may_be_stable": true, "transition_levels": [{"charges": "+2/0", "above_valence_band_eV": 4.17, "below_conduction_band_eV": 2.18}]}, "ground_state": {"method": "r²SCAN", "program": "our DFT code", "energy_above_hull_meV_per_atom": 0, "magnetic_order": "none"}, "notes_on_the_results": {"notes": ["The study in r²SCAN has these doubts. At a charge of −2, but for the move of the conduction-band bottom to HSE06's, electrons are bound hardly more deeply than in the perfect crystal, if at all, and may lie on the host. So that charge isn't counted. At a charge of −4, but for the move of the conduction-band bottom to HSE06's, electrons are bound hardly more deeply than in the perfect crystal, if at all, and may lie on the host. So that charge isn't counted. Whether a charge more negative than 0 is stable isn't known, since that turns on an energy that this method can't give. The hybrid ran only on its structures, so a level beside a charge of −2 and −4 isn't settled here either.", "As the Fermi level rises through the gap, the defect's charge seems to go from +2 to 0, then −4. (+2/0) lies 4.17 eV above the valence-band top and 2.18 eV below the conduction-band bottom. It takes more than one electron at once, but there the charge +1 lies 0.05 eV higher, so near that a negative U isn't shown. (0/−4) isn't settled, and came out 4.74 eV above the valence-band top and 1.62 eV below the conduction-band bottom. It takes more than one electron at once (negative U), and there the charge −1 lies 0.10 eV higher, −2 lies 0.18 eV higher and −3 lies 0.20 eV higher.", "Counting from the valence-band top, the study from r²SCAN's energies, in HSE06's gap of 5.1 eV, has (+2/0) at 3.23 eV; (0/−2) at 4.02 eV; (−2/−4) at 4.14 eV. That puts (+2/0) 1.90 eV, (0/−2) 1.11 eV and (−2/−4) 0.99 eV below HSE06's conduction-band bottom. Not all of that study's levels are settled.", "At a charge of +2, one B atom nearby moves 1.1 Å away from the site, and then has 3 O at 1.34 to 1.47 Å. At a charge of 0, its nearest B (at first 1.38 Å away) moves about 0.1 Å inwards. At a charge of −4, one Bi atom nearby moves 1.3 Å towards the site, and then has 1 B at 2.27 Å, 1 Sc at 2.95 Å and 1 Bi at 3.03 Å, while one other Bi atom moves 0.8 Å towards the site.", "At a charge of −2, DD-RSH-CAM leaves a force of 0.9 eV/Å, net of any in the perfect cell, on an atom of a localised state that misses being stable by 0.18 eV, so that state might gain up to some tenths of an eV by relaxing.", "At a charge of −4 the defect has more electrons than its kind usually holds. The extra electrons may be trapped on the host's atoms beside it, and no run shows whether they would be lower if trapped far away.", "The remaining notes are on the crystal's structure and ground state.", "Without spin–orbit coupling, a wide gap in r²SCAN of an oxide of Bi is typically within about 10% of the measured edge of absorption."]}, "run_times": {"this_property": ["Our DFT code, r²SCAN DFPT permittivity and Born charges with their ground state (10 atoms, 98 k-points, further k-points of its own for the field's response): 6 s on 16 vCPUs (AMD EPYC).", "Our DFT code, RPA@r²SCAN dielectric matrix at one q-point with its ground state (10 atoms, 4 k-points, 1,024 empty bands, 150 eV screening cutoff): 6 s on 16 vCPUs (AMD EPYC).", "Our DFT code, DD-RSH-CAM single point (10 atoms, 4×4×4 k-mesh): 13 s on 16 vCPUs (AMD EPYC).", "Our DFT code, DD-RSH-CAM's screened stand-in single point with band energies (10 atoms, 4×4×4 k-mesh, bands at 2 k-points): 24 s on 16 vCPUs (AMD EPYC).", "Our DFT code, r²SCAN single point (10 atoms, 98 k-points): 6 s on 4 vCPUs (AMD EPYC).", "Our DFT code, HSE06 single point with band energies (10 atoms, 4×4×4 k-mesh, bands at 2 k-points): 20 s on 16 vCPUs (AMD EPYC).", "Our DFT code, r²SCAN single point with band energies (10 atoms, 196 k-points, bands at 4 k-points): 7 s on 4 vCPUs (AMD EPYC).", "Our DFT code, r²SCAN DFPT Γ-point phonons, permittivity and Born charges with their ground state (10 atoms, 98 k-points, further k-points of its own for the field's response): 19 s on 16 vCPUs (AMD EPYC).", "pydefect, finite-size charge corrections, 25 runs: 2 to 3 s each on 4 vCPUs, summing to 64 s.", "Its runs, timed or not, include those on the perfect crystal, and the semilocal search for the defect's structures."]}}